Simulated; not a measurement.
{"formula": "SrIn2As2", "space_group": "P6_3/mmc", "property": "the elastic constants, and the bulk, shear and Young's moduli", "method": {"name": "small strains, starting from the crystal as relaxed in r²SCAN+D3", "program": "our DFT code", "run_in": "r²SCAN+D3", "as_run": ["Our DFT code strained the relaxed crystal, in r²SCAN+D3."], "in_general": "The cell is strained slightly along each independent direction, its atoms are relaxed, and the elastic constants are read from the stresses, in the ground state's own method and magnetic order. The moduli are Hill's means for a dense polycrystal at 0 K. They say how a perfect crystal gives at first, and nothing of when it yields or breaks. Our DFT code, VASP or ABINIT gives the forces and stresses, and our own scripts fit the constants to them. Outside our DFT code they also relax the atoms, and they correct VASP's stress for its cutoff."}, "notes": ["Our DFT code strained the relaxed crystal, in r²SCAN+D3."], "values": {"bulk_modulus_in_GPa": 53, "shear_modulus_in_GPa": 34, "Young's_modulus_in_GPa": 83}, "structure": {"cell": {"a": 4.227, "c": 18.11}, "sites": [["Sr", "2a", 0, 0, 0], ["In", "4f", "1/3", "2/3", 0.1733], ["As", "4f", "1/3", "2/3", 0.6087]], "relaxed_in": "r²SCAN+D3", "starting_structure": "a calculated one from the Materials Project"}, "notes_on_the_results": {"notes": ["Elastic constants in GPa (atoms relaxed under strains of about 1%, x along a and y in the plane of a and b): C₁₁ = 99.6, C₁₂ = 29.0, C₁₃ = 29.4, C₃₃ = 98.2, C₄₄ = 31.4.", "A polycrystal, by Hill's mean: bulk modulus 52.6 GPa, shear modulus 33.5 GPa, Young's modulus 83.0 GPa, Poisson's ratio 0.24."]}, "run_times": {"this_calculation": ["Our DFT code, r²SCAN+D3 relaxation in a fixed cell for the elastic constants, 5 runs (10 atoms, 1,024 k-points): from 26 s (1 step) to 85 s (4 steps) on 16 vCPUs, summing to 4.9 min.", "Our DFT code, r²SCAN+D3 single point for the elastic constants (10 atoms, 1,024 k-points): 8 s on 16 vCPUs (AMD EPYC).", "Together these used 81 vCPU-minutes."]}}